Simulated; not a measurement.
{"formula": "LiH2PO4", "space_group": "Pna2_1", "property": "Pockels effect", "method": {"name": "r²SCAN perturbation theory for χ⁽²⁾, the Raman tensors, the Born charges and the vibrations at Γ, in a clamped cell at 0 K and at low optical frequency", "program": "The DFT code, with our own scripts for combining those by Veithen, Gonze and Ghosez's formula", "known_error": "The error of these figures isn't known, since our tests against measurement counted no such run."}, "notes": ["The groups that contain hydrogen are held in one orientation here. In a real crystal such groups often turn or are disordered, which can average their share of the effect away.", "The remaining notes are on the crystal's structure and ground state.", "The gap in r²SCAN is typically 20 to 30% too narrow, by our tests."], "caution": "Some of these results are doubtful; see the notes after them.", "values": {"largest_r_pm_per_V": null, "largest_n3r_pm_per_V": null, "largest_n3r_over_the_permittivity_along_the_field_pm_per_V": null}, "structure": {"cell": {"a": 6.249, "b": 7.606, "c": 6.862}, "sites": [["Li", "4a", 0.0128, 0.2299, 0], ["H", "4a", -0.0217, 0.1055, 0.5627], ["H", "4a", 0.0452, 0.6415, 0.8859], ["P", "4a", 0.2022, 0.571, 0.1732], ["O", "4a", 0.0667, 0.4087, 0.1936], ["O", "4a", 0.0695, 0.004, 0.5994], ["O", "4a", 0.1154, 0.6951, 0.0057], ["O", "4a", 0.2293, 0.6854, 0.3495]], "relaxed_in": "r²SCAN", "starting_structure": "a measured one from the Crystallography Open Database"}, "ground_state": {"method": "r²SCAN", "program": "dft", "energy_above_hull_meV_per_atom": 0, "magnetic_order": "none"}, "notes_on_the_results": {"notes": ["This run failed a check, so its figures are only in these notes, as calculated, and aren't given as values. Most of the result comes from the ions, and a proton lies in a short hydrogen bond. Harmonic vibrations describe such a bond poorly, since they leave out the proton's zero-point motion and tunnelling.", "The electrons' response keeps r²SCAN's own gap, which is about 6.4 eV on its k-mesh, though a mesh can miss the band edges. The cell is clamped, as above its acoustic resonances, so the part that a piezoelectric strain adds is left out.", "r in pm/V, with its electrons' and its ions' parts in brackets, and x, y and z along a, b and c: r₃₃ = +2.92 (+0.23, +2.70), r₅₁ = +0.75 (+0.21, +0.54), r₄₂ = +0.65 (+0.16, +0.50), r₂₃ = +0.36 (+0.16, +0.20), r₁₃ = +0.03 (+0.22, −0.19), and symmetry gives the rest.", "The largest coefficient for any polarisation of the light and direction of the field is 2.92 pm/V, for light polarised along c and a field along c. The clamped permittivity along that field is 5.57.", "Of that coefficient, taken as positive, the electrons give +0.23 pm/V and the ions +2.70. The ions' largest parts come from the vibrations at 2693 cm⁻¹ (+0.73 pm/V, with its kinetic energy 92% on H), 1065 cm⁻¹ (+0.56 pm/V, with 67% on O and 29% on P) and 494 cm⁻¹ (+0.55 pm/V, with 56% on O, 22% on Li and 20% on P).", "The electrons' refractive index n at low frequency is 1.485 for light polarised along a, 1.502 along b and 1.500 along c. A field E changes the refractive index n by −n³rE/2.", "The product n³r reaches 9.87 pm/V, for about the same light and field as r.", "The ratio of n³r to the clamped permittivity along the field reaches 1.77 pm/V, for about the same light and field as r.", "A proton lies in a short hydrogen bond, which harmonic vibrations describe poorly, so the ions' part is rough."]}, "run_times": {"this_property": ["r²SCAN DFPT Raman tensors and χ⁽²⁾ with their ground state (32 atoms, 18 k-points, 36-point k-mesh for the density and further k-points of its own for the field's response): 46 s on 16 vCPUs (AMD EPYC).", "r²SCAN DFPT Γ-point phonons, permittivity and Born charges with their ground state (32 atoms, 36 k-points, further k-points of its own for the field's response): 71 s on 16 vCPUs (AMD EPYC).", "Together these used 31 vCPU-minutes."]}}